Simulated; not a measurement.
{"formula": "VRh5Al4", "space_group": "P4/mmm", "property": "magnetic moments under pressure", "method": {"name": "r²SCAN, from cells of slightly less and more volume with the shape and atoms relaxed, at 0 K", "program": "dft", "known_error": "In our tests of r²SCAN on three strongly magnetic metals, the net moment's fall with pressure was within 12% of the measured one in two of them, but three times too small in YFe₂, and in 29 crystals whose d ln m/d ln V was 1 or more, another meta-GGA found no magnetic order in half, and typically differed by a factor of two in the rest."}, "notes": ["The remaining notes are on the crystal's structure and ground state.", "r²SCAN can give a metal moments that are too large, or that the real one lacks, and can choose the wrong order."], "caution": "The crystal's structure or ground state is in some doubt; see the notes after the results.", "values": {"log_moment_slope_with_log_volume": 3.04, "hydrostatic_bulk_modulus_GPa": 212}, "structure": {"cell": {"a": 2.924, "c": 15.594}, "sites": [["V", "1a", 0, 0, 0], ["Rh", "1d", 0.5, 0.5, 0.5], ["Rh", "2h", 0.5, 0.5, 0.1104], ["Rh", "2h", 0.5, 0.5, 0.3065], ["Al", "2g", 0, 0, 0.2063], ["Al", "2g", 0, 0, 0.4024]], "relaxed_in": "r²SCAN", "starting_structure": "a calculated one from the Alexandria database"}, "ground_state": {"method": "r²SCAN", "program": "dft", "energy_above_hull_meV_per_atom": 19, "magnetic_order": "antiferromagnetic"}, "notes_on_the_results": {"notes": ["With 2% less and more volume (steps of 0.02 in ln V), and the shape and atoms relaxed, in the same magnetic order, the pressure changes by +4.44 and −4.04 GPa, which is a bulk modulus of 212 GPa. Each 1% of volume changes a by 0.35% and c by 0.30%.", "The integral of the spin density's size, which is 0.17 μB per atom, changes by −6.07% when squeezed and by +6.10% when stretched, so d ln m/d ln V is 3.04.", "The remaining notes are on the crystal's structure and ground state.", "In its magnetic order, a distortion shifts atoms by up to 0.04 Å, which is averaged out in the structure that is given."]}, "run_times": {"this_property": ["r²SCAN relaxation in a fixed cell, 9 runs (40 atoms, 192 k-points, spin-polarised): from 4.5 min (4 steps) to 6.4 min (5 steps) on 16 vCPUs, summing to 48 min."]}}